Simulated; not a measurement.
{"formula": "EuNi4B", "space_group": "P6/mmm", "property": "magnetic moments under pressure", "method": {"name": "r²SCAN, from cells of slightly less and more volume with the shape and atoms relaxed, at 0 K", "program": "dft", "known_error": "In our tests of r²SCAN on three strongly magnetic metals, the net moment's fall with pressure was within 12% of the measured one in two of them, but three times too small in YFe₂, and in 29 crystals whose d ln m/d ln V was 1 or more, another meta-GGA found no magnetic order in half, and typically differed by a factor of two in the rest."}, "notes": ["The remaining notes are on the crystal's structure and ground state.", "r²SCAN puts Eu's filled 4f levels too high, which narrows the gap of a compound of divalent Eu or closes it, and its volume can be 5% too small. It also binds trivalent Eu too weakly, by about 0.6 eV for each Eu atom beyond its usual error, in our test against measurement.", "r²SCAN can choose the wrong magnetic order in a metal."], "values": {"log_moment_slope_with_log_volume": 0.28, "hydrostatic_bulk_modulus_GPa": 150}, "structure": {"cell": {"a": 5.041, "c": 6.825}, "sites": [["Eu", "1a", 0, 0, 0], ["Eu", "1b", 0, 0, 0.5], ["Ni", "2c", "1/3", "2/3", 0], ["Ni", "6i", 0.5, 0, 0.2945], ["B", "2d", "1/3", "2/3", 0.5]], "relaxed_in": "r²SCAN", "starting_structure": "a calculated one from the Materials Project"}, "ground_state": {"method": "r²SCAN", "program": "dft", "energy_above_hull_meV_per_atom": 0, "magnetic_order": "ferromagnetic"}, "notes_on_the_results": {"notes": ["With 2% less and more volume (steps of 0.02 in ln V), and the shape and atoms relaxed, in the same magnetic order, the pressure changes by +3.14 and −2.86 GPa, which is a bulk modulus of 150 GPa. Each 1% of volume changes a by 0.37% and c by 0.26%.", "The integral of the spin density's size, which is 1.22 μB per atom, changes by −0.52% when squeezed and by +0.58% when stretched, so d ln m/d ln V is 0.28. The net moment changes by +0.008 and −0.010 μB per formula unit."]}, "run_times": {"this_property": ["r²SCAN relaxation in a fixed cell, 5 runs (12 atoms, 800 k-points, spin-polarised): from 21 s (1 step) to 45 s (3 steps) on 16 vCPUs (AMD EPYC), summing to 2.9 min."]}}